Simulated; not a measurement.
{"formula": "Ga4Sb3As", "space_group": "I-42m", "property": "point defect", "of": {"defect": "Sb on Ga's site"}, "method": {"name": "r²SCAN+rVV10 supercell at one k-point, searched from several starting structures in PBEsol, corrected for its size, and set against HSE06's band edges", "program": "VASP 6.6.1, with our DFT code for the band edges and the permittivity, and pydefect 0.10.1 for the correction", "known_error": "This sort of defect wasn't checked systematically, but donors' levels deeper than 0.1 eV were 0.4 eV from measured ones on average, and anion vacancies' 0.6 eV; formation energies were 0.5 eV off for Schottky and Frenkel pairs, nearly all in halides, and a like calculation of neutral oxygen vacancies was 0.8 eV off."}, "notes": ["Charges from +2 to −4 were calculated, in a supercell of 48 atoms whose images lie 11.2 Å apart. There, at one mean-value k-point, away from Γ, VASP relaxed 24 defect structures with PBEsol, and then, with r²SCAN+rVV10, the best at each charge that the defect held. A relaxation stops, often at its first step in the second functional, once it is predicted to gain under 4 meV more in the first or 8 meV in the second, and that gain is counted. One that runs out of steps may have up to 50 meV left. The size correction (after Kumagai and Oba) uses a static permittivity of 14.6, from our DFT code's perturbation theory with r²SCAN. That functional gives this crystal a direct gap of only 0.52 eV, so the permittivity is a rough one, from a coarse k-mesh that avoids the points of high symmetry.", "Only the nearest neighbours are listed, so longer bonds may be left out.", "The remaining notes are on the crystal's structure and ground state.", "Without spin–orbit coupling, a narrow gap in r²SCAN+rVV10 of a compound of Sb, Te, Hg or Tl can be too wide as well as too narrow.", "With spin–orbit coupling a gap in r²SCAN+rVV10 is usually too narrow, so it needn't be nearer the real one than the gap without."], "caution": "Some of these results are doubtful; see the notes after them.", "structure": {"cell": {"a": 5.991, "c": 11.97}, "sites": [["Ga", "8i", 0.2371, 0.2371, 0.3794], ["Sb", "2a", 0, 0, 0], ["Sb", "4d", 0, 0.5, 0.25], ["As", "2b", 0, 0, 0.5]], "relaxed_in": "r²SCAN+rVV10", "starting_structure": "a calculated one from the Open Quantum Materials Database"}, "values": {"host_band_gap_eV": 0.87, "stable_charges": [2, 1, 0], "transition_levels": [{"charges": "+2/+1", "above_valence_band_eV": 0.28, "below_conduction_band_eV": 0.59}, {"charges": "+1/0", "above_valence_band_eV": 0.63, "below_conduction_band_eV": 0.24}], "formation_energy_with_fermi_level_at_valence_band_top_eV": {"+2": 0.9, "+1": 1.19, "0": 1.82, "-1": 2.97, "-2": 3.9}, "formation_energy_with_fermi_level_in_mid_gap_eV": 1.62, "growth_for_these_energies": {"favours_the_defect": "most", "chemical_potentials_from_elements_at_0_K_eV": {"Sb": 0.0, "Ga": -0.41}, "in_equilibrium_with": ["the phases into which the crystal would decompose, in its place", "elemental Sb", "solid GaAs from the Materials Project"]}, "opposite_growth": {"chemical_potentials_from_elements_at_0_K_eV": {"Sb": -0.41, "Ga": 0.0}, "in_equilibrium_with": ["the phases into which the crystal would decompose, in its place", "elemental Ga", "solid GaAs from the Materials Project"], "adds_to_formation_energy_eV": 0.83}, "unpaired_electrons": {"+2": 0, "+1": 1, "0": 0}, "capture_of_a_carrier": {"charge_before": 2, "captures": "electron", "zero_phonon_line_eV": 0.59, "relaxation_energy_eV": 0.14, "mean_phonon_energy_meV": 19, "huang_rhys_factor": 7.6, "classical_barrier_to_nonradiative_capture_eV": 0.34, "emission_peak_if_radiative_eV": 0.44, "emission_width_at_300_K_eV": 0.21}}, "ground_state": {"method": "r²SCAN+rVV10", "program": "our DFT code", "energy_above_hull_meV_per_atom": 15, "magnetic_order": "none"}, "notes_on_the_results": {"notes": ["Aligned by the mean electrostatic potential, HSE06's valence-band top lies 0.14 eV below r²SCAN+rVV10's, and its conduction-band bottom 0.23 eV above r²SCAN+rVV10's, whose gap is 0.50 eV with the supercell's settings. These values leave out spin–orbit coupling, which narrows the ground state's gap by 0.19 eV. Unless it is said below, a deep level stays put while those edges move, so its depth changes by that edge's shift.", "No negative state was found to be stable in the gap (though the crossing (0/−1) lies only 0.28 eV inside the conduction band).", "At a charge of +2, it has 1 As at 2.65 Å and 3 Sb at 2.81 to 2.84 Å, where Ga had 1 As at 2.47 Å and 3 Sb at 2.63 to 2.65 Å. At a charge of +1, with one unpaired electron and 77% of the atoms' spin on one As and four Sb, it has 1 As at 2.75 Å and 3 Sb at 2.86 Å, where Ga had 1 As at 2.47 Å and 3 Sb at 2.63 to 2.65 Å. At a charge of 0, it has 3 Sb at 2.88 Å and 1 As at 3.18 Å, where Ga had 1 As at 2.47 Å and 3 Sb at 2.63 to 2.65 Å, and lies 0.3 Å off the site, and one As atom has moved 1.0 Å away from the defect's site.", "At a charge of −2 it or the atoms near it can rearrange, but the best such structure that was found misses being stable by 0.34 eV where it comes nearest: it has 1 Ga at 2.62 Å and 2 Sb at 2.84 Å, where Ga had 1 As at 2.47 Å and 3 Sb at 2.63 to 2.65 Å (of which 1 Sb is now 3.25 Å away and 1 As is now 3.27 Å away), and lies 0.7 Å off the site, and one As atom has moved 1.3 Å away from the defect's site.", "These energies put the crystal 15 meV per atom above its competing phases of other formulas, which is within the functional's error, so it is taken as level with them, which narrows the chemical potentials' range or fixes them.", "At a charge of +2 the defect can capture an electron from the conduction-band bottom, which frees 0.59 eV. The atoms then move, by 2.9 amu^½ Å in mass-weighted distance, and give 0.14 eV to phonons, so the emission peaks at 0.44 eV. By the forces that set off that motion, the phonons' mean energy is 19 meV, and so the Huang–Rhys factor is 7.6. That makes the band 0.12 eV wide at half its height in the cold, and 0.21 eV at 300 K. The two states' parabolas cross 0.34 eV up, which is the classical barrier to capture without light. Any error in HSE06's gap passes into these energies. Stiff modes rule the phonons' mean energy, so the Huang–Rhys factor is a lower bound. In our tests in GaN, this method's emission peaks were 0.15 to 0.9 eV too low.", "That near the valence-band top, and at so high a charge, (+2/+1) may not lie in the gap at all, given the error of the correction for the cell's size.", "These further numbers aren't settled. At a charge of +1 the search for a trapped electron found one that is bound by 0.48 eV, but only 21% of it lies on its leading atom. The distortion that traps the electron costs 0.15 eV, so that its light would peak at 0.24 eV.", "With the Fermi level at the valence-band top, the formation energy is 5.62 eV at a charge of −3 and 7.75 eV at −4. By these runs those charges are never stable, and in a larger cell the defect may not keep them."]}, "run_times": {"this_property": ["Our DFT code, r²SCAN single point, 2 runs (8 atoms): 8 s (75 k-points) and 8 s (200 k-points) on 4 vCPUs (Intel Xeon 6975P-C).", "Our DFT code, r²SCAN single point with band energies, 3 runs (8 atoms): from 7 s (147 k-points, bands at 3 k-points) to 19 s (147 k-points, bands at 70 k-points) on 4 vCPUs, summing to 34 s.", "Our DFT code, HSE06 single point with band energies (8 atoms, 75 k-points, bands at 1 k-point): 43 s on 16 vCPUs (AMD EPYC).", "Our DFT code, r²SCAN DFPT permittivity and Born charges with their ground state (8 atoms, 75 k-points): 12 min on 4 vCPUs (AMD EPYC).", "Our DFT code, r²SCAN DFPT Γ-point phonons with their ground state (8 atoms, 75 k-points): 5.8 min on 16 vCPUs (AMD EPYC).", "pydefect, finite-size charge corrections, 34 runs: 2 to 3 s each on 4 vCPUs (AMD EPYC), summing to 71 s.", "Its runs, timed or not, include those on the perfect crystal, and any on an element, but not those behind its hull of competing phases."]}}